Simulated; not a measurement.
{"material": "amorphous Al₀.₆La₀.₄O₁.₅ on Ge", "family": "amorphous insulators on silicon, germanium and other cubic channels", "design": {"channel": "Ge", "host": "Al", "guest": "La", "share": 0.4, "nitrogen": 0}, "what": "one periodic stack of amorphous Al₀.₆La₀.₄O₁.₅ and Ge(001), with two interfaces", "formula": "Al31La21Ge88O94", "method": "A stack is periodic, with two abrupt interfaces on Ge(001), and has no native oxide, interlayer, hydrogen or fixed charge. The insulator has just enough extra anions to take the electrons of the faces' cut bonds. The insulator was melted and quenched between the faces by the learned potential PET-MAD, with every mass set to 25 u, under restraints that keep the channel whole, its back bonds free of anions, the anions apart and the film unpolarised. Then r²SCAN relaxed it for up to about eight steps at one k-point, with the channel's inner planes held, and lined up the two sides by the potentials at their atoms. The insulator's edges are medians over 6 cells of the glass alone, which PET-MAD quenched and r²SCAN relaxed. They are from PBE0 with 1/ε∞ of exact exchange, in one snapshot of PET-MAD's zero-point and 300 K vibrations. The channel's edges are HSE06's at r²SCAN's lattice, with the valence edge raised as spin–orbit coupling raises r²SCAN's. The code is our DFT code, but for the channel's lattice and spin–orbit shift and the glass's ε∞, which are VASP's.", "check_against_measurements": {"summary": "This method failed its check, against internal photoemission from one group on 12 channels and photoemission from seven groups on silicon. Between channels, a change in the insulator's conduction edge over the channel's valence edge was 0.68 eV off (root mean square), where 0.5 was allowed and predicting no change gives 0.70. A change of insulator was 0.69 eV off for electrons, against 0.64, and 0.87 for holes, against 0.92. Without silica, both were about twice as far off as predicting no change. Against internal photoemission, the conduction edges of insulators other than silica lay 0.5 eV too low on silicon, on average, and 0.5 eV too high on germanium. Barriers for holes were 0.7 eV too high on average, and Al₂O₃'s and HfO₂'s on silicon 0.9 to 2.3 eV too high. Nine of the alloy channels weren't compared, SiGe among them. The channel's gap, which the barrier for electrons subtracts, is unchecked, as are the density, the permittivity and the bonds.", "properties": {}}, "caveats": ["The potential feels no long-range field, and it sets where the ions near the interface end up, and so the interface's dipole. Melting eight pairs again in r²SCAN moved their mean barriers by up to 0.7 eV, and the standard errors leave that out.", "A stack has a gap if r²SCAN gives it over 0.3 eV at its one k-point. The others are averaged in, and the mean is unsound if they are the majority.", "By our own rule, a cell is partly crystallised if its cations' strongest Bragg peak is over half a perfect crystal's. Glassy ones have 0.15 to 0.4 of it, and some lie between.", "The hybrid's gaps of these glasses can miss those of real films by about 2 eV either way. Silica's is 9.9 eV against a measured 8.9 (Afanas'ev and Stesmans, 2000)."], "against_photoemission": "This very pair wasn't compared. In the check's Al₂O₃ on Ge, the insulator's conduction edge over the channel's valence edge is 0.58 eV above one group's measured value, and the barrier for holes is 0.48 eV above what follows from that group's gap of the insulator. This design may miss by another amount.", "this_stack": {"electron_barrier_ev": 2.67, "hole_barrier_ev": 3.036, "r2scan_gap_at_one_k_point_ev": 0.851}, "mean_of_all_stacks": {"electron_barrier_ev": 2.874, "hole_barrier_ev": 2.834, "percent_with_a_gap": 90.0}, "partly_crystallised": false, "strongest_bragg_peak_of_the_cations": 0.163, "mean_atom_of_the_channel_faces": {"bonds_to_insulator_anions": 2.125, "bonds_to_insulator_cations": 0.125, "bonds_along_the_face": 0.0, "share_with_under_four_bonds": 0.0}, "largest_force_left_ev_angstrom": 0.16, "quench_ps": 14.1, "structure_from_learned_potential": {"lattice_angstrom": [[11.361, 0.0, 0.0], [0.0, 11.361, 0.0], [0.0, 0.0, 32.61]], "sites_fractional": [["Ge", 0.9918, 0.9942, 0.4342], ["Ge", 0.2888, 0.2878, 0.4363], ["Ge", 0.0261, 0.5088, 0.424], ["Ge", 0.2327, 0.7168, 0.4434], ["Ge", 0.5256, 0.0089, 0.4326], ["Ge", 0.7336, 0.2139, 0.4389], ["Ge", 0.5006, 0.4869, 0.4274], ["Ge", 0.8129, 0.7593, 0.4424], ["Ge", 0.1487, 0.3745, 0.387], ["Ge", 0.3845, 0.129, 0.3944], ["Ge", 0.1361, 0.8738, 0.397], ["Ge", 0.3735, 0.6262, 0.3921], ["Ge", 0.6378, 0.3631, 0.3911], ["Ge", 0.8757, 0.1226, 0.3906], ["Ge", 0.6435, 0.8613, 0.3973], ["Ge", 0.8875, 0.6307, 0.3872], ["Ge", 0.0031, 0.2525, 0.3493], ["Ge", 0.2549, 0.0034, 0.3516], ["Ge", 0.011, 0.7598, 0.3477], ["Ge", 0.2579, 0.5069, 0.3452], ["Ge", 0.5027, 0.2505, 0.3481], ["Ge", 0.75, 0.9957, 0.3491], ["Ge", 0.5044, 0.7535, 0.3512], ["Ge", 0.7533, 0.5011, 0.3487], ["Ge", 0.125, 0.125, 0.3048], ["Ge", 0.375, 0.375, 0.3048], ["Ge", 0.125, 0.625, 0.3048], ["Ge", 0.375, 0.875, 0.3048], ["Ge", 0.625, 0.125, 0.3048], ["Ge", 0.875, 0.375, 0.3048], ["Ge", 0.625, 0.625, 0.3048], ["Ge", 0.875, 0.875, 0.3048], ["Ge", 0.0, 0.0, 0.2613], ["Ge", 0.25, 0.25, 0.2613], ["Ge", 0.0, 0.5, 0.2613], ["Ge", 0.25, 0.75, 0.2613], ["Ge", 0.5, 0.0, 0.2613], ["Ge", 0.75, 0.25, 0.2613], ["Ge", 0.5, 0.5, 0.2613], ["Ge", 0.75, 0.75, 0.2613], ["Ge", 0.125, 0.375, 0.2177], ["Ge", 0.375, 0.125, 0.2177], ["Ge", 0.125, 0.875, 0.2177], ["Ge", 0.375, 0.625, 0.2177], ["Ge", 0.625, 0.375, 0.2177], ["Ge", 0.875, 0.125, 0.2177], ["Ge", 0.625, 0.875, 0.2177], ["Ge", 0.875, 0.625, 0.2177], ["Ge", 0.0, 0.25, 0.1742], ["Ge", 0.25, 0.0, 0.1742], ["Ge", 0.0, 0.75, 0.1742], ["Ge", 0.25, 0.5, 0.1742], ["Ge", 0.5, 0.25, 0.1742], ["Ge", 0.75, 0.0, 0.1742], ["Ge", 0.5, 0.75, 0.1742], ["Ge", 0.75, 0.5, 0.1742], ["Ge", 0.125, 0.125, 0.1306], ["Ge", 0.375, 0.375, 0.1306], ["Ge", 0.125, 0.625, 0.1306], ["Ge", 0.375, 0.875, 0.1306], ["Ge", 0.625, 0.125, 0.1306], ["Ge", 0.875, 0.375, 0.1306], ["Ge", 0.625, 0.625, 0.1306], ["Ge", 0.875, 0.875, 0.1306], ["Ge", 0.004, 0.0029, 0.0858], ["Ge", 0.2487, 0.2483, 0.0857], ["Ge", 0.9993, 0.5046, 0.0864], ["Ge", 0.243, 0.7529, 0.0853], ["Ge", 0.5006, 0.0054, 0.0862], ["Ge", 0.7489, 0.2512, 0.0872], ["Ge", 0.4959, 0.5039, 0.0866], ["Ge", 0.7467, 0.7544, 0.087], ["Ge", 0.1229, 0.3773, 0.0423], ["Ge", 0.3725, 0.1234, 0.0412], ["Ge", 0.1091, 0.8665, 0.04], ["Ge", 0.3649, 0.624, 0.0413], ["Ge", 0.6026, 0.3564, 0.0465], ["Ge", 0.8778, 0.1324, 0.0427], ["Ge", 0.6313, 0.8868, 0.0422], ["Ge", 0.8684, 0.6291, 0.0439], ["Ge", 0.9698, 0.2912, 0.9978], ["Ge", 0.2564, 0.9824, 0.9988], ["Ge", 0.9678, 0.7521, 0.9892], ["Ge", 0.2739, 0.4624, 0.9963], ["Ge", 0.483, 0.2474, 0.9906], ["Ge", 0.7838, 0.9892, 0.9967], ["Ge", 0.4755, 0.7809, 0.0058], ["Ge", 0.7339, 0.4859, 0.0085], ["O", 0.5245, 0.7942, 0.7503], ["Al", 0.4236, 0.9047, 0.7344], ["Al", 0.6825, 0.3636, 0.724], ["O", 0.3708, 0.8811, 0.9803], ["Al", 0.2643, 0.2798, 0.5333], ["Al", 0.604, 0.1078, 0.9341], ["Al", 0.1462, 0.7787, 0.8502], ["O", 0.6274, 0.2201, 0.713], ["O", 0.0725, 0.7907, 0.6841], ["O", 0.4448, 0.9352, 0.4693], ["O", 0.2974, 0.753, 0.8422], ["O", 0.3552, 0.0133, 0.878], ["La", 0.3208, 0.8724, 0.6425], ["O", 0.3863, 0.6649, 0.6656], ["O", 0.3659, 0.1711, 0.5386], ["O", 0.1854, 0.0001, 0.6727], ["Al", 0.01, 0.6387, 0.5081], ["O", 0.1034, 0.6526, 0.878], ["La", 0.994, 0.0427, 0.9212], ["O", 0.2465, 0.2237, 0.7158], ["O", 0.857, 0.404, 0.9801], ["La", 0.008, 0.0037, 0.8056], ["Al", 0.9455, 0.2979, 0.7474], ["La", 0.9091, 0.7325, 0.8785], ["O", 0.8277, 0.6706, 0.8121], ["O", 0.7607, 0.0697, 0.9511], ["Al", 0.2171, 0.7973, 0.5585], ["Al", 0.1466, 0.2311, 0.8489], ["Al", 0.3712, 0.3521, 0.866], ["La", 0.7359, 0.075, 0.6055], ["O", 0.8009, 0.3441, 0.7585], ["O", 0.1045, 0.6186, 0.4605], ["O", 0.4404, 0.1427, 0.9467], ["O", 0.2074, 0.5944, 0.7837], ["O", 0.564, 0.8859, 0.8444], ["O", 0.7861, 0.2639, 0.4866], ["Al", 0.1532, 0.898, 0.7114], ["O", 0.726, 0.9982, 0.6701], ["O", 0.9412, 0.0353, 0.6071], ["O", 0.2927, 0.8263, 0.7212], ["O", 0.8897, 0.3649, 0.6121], ["O", 0.2093, 0.0493, 0.9502], ["Al", 0.2404, 0.1176, 0.7551], ["La", 0.6595, 0.8153, 0.6731], ["O", 0.6183, 0.2498, 0.9618], ["O", 0.9815, 0.5032, 0.5321], ["O", 0.6708, 0.1011, 0.8029], ["O", 0.5464, 0.7333, 0.9613], ["O", 0.1919, 0.4776, 0.7142], ["Al", 0.9711, 0.6737, 0.6882], ["O", 0.0819, 0.7364, 0.5403], ["O", 0.9067, 0.8998, 0.9754], ["O", 0.5791, 0.551, 0.4681], ["La", 0.4655, 0.1602, 0.6741], ["La", 0.1052, 0.4542, 0.5909], ["Al", 0.4317, 0.654, 0.6154], ["O", 0.4041, 0.3818, 0.9876], ["La", 0.7673, 0.4797, 0.4945], ["La", 0.6686, 0.4053, 0.6118], ["O", 0.5542, 0.9951, 0.5678], ["O", 0.8442, 0.7403, 0.6673], ["O", 0.5798, 0.9562, 0.9237], ["O", 0.0839, 0.3622, 0.8669], ["La", 0.1349, 0.1178, 0.6175], ["Al", 0.8726, 0.5266, 0.9411], ["Al", 0.3047, 0.6053, 0.8242], ["O", 0.6458, 0.4436, 0.5437], ["La", 0.6577, 0.3737, 0.8968], ["O", 0.2061, 0.2753, 0.4815], ["O", 0.5032, 0.5286, 0.6012], ["O", 0.8649, 0.8816, 0.7627], ["O", 0.4585, 0.3991, 0.907], ["Al", 0.7396, 0.1323, 0.8499], ["O", 0.1012, 0.7288, 0.9628], ["O", 0.5268, 0.621, 0.8915], ["O", 0.3843, 0.0421, 0.7585], ["O", 0.8255, 0.5186, 0.89], ["O", 0.3107, 0.4959, 0.8618], ["O", 0.6957, 0.5337, 0.9551], ["O", 0.3088, 0.7308, 0.4912], ["La", 0.7565, 0.0737, 0.7393], ["O", 0.8704, 0.6811, 0.9509], ["O", 0.3333, 0.908, 0.5457], ["O", 0.5974, 0.2213, 0.6237], ["O", 0.9826, 0.6338, 0.7419], ["O", 0.4802, 0.9569, 0.6868], ["O", 0.0346, 0.2608, 0.9483], ["O", 0.8078, 0.2674, 0.8567], ["Al", 0.1616, 0.3369, 0.6929], ["O", 0.7411, 0.8634, 0.5924], ["Al", 0.6708, 0.912, 0.8836], ["O", 0.154, 0.8873, 0.5975], ["O", 0.9972, 0.3241, 0.6969], ["O", 0.0438, 0.7869, 0.8092], ["Al", 0.0988, 0.5247, 0.7549], ["O", 0.8636, 0.675, 0.4871], ["O", 0.0252, 0.5112, 0.9362], ["O", 0.2882, 0.4263, 0.5477], ["O", 0.174, 0.3204, 0.6398], ["O", 0.1229, 0.2575, 0.5582], ["O", 0.5254, 0.7815, 0.6159], ["O", 0.892, 0.8877, 0.4545], ["Al", 0.3169, 0.1126, 0.9161], ["La", 0.3616, 0.6141, 0.7289], ["La", 0.9978, 0.2574, 0.5012], ["O", 0.9438, 0.4123, 0.4539], ["O", 0.6134, 0.1586, 0.8819], ["La", 0.4106, 0.8328, 0.9048], ["O", 0.2064, 0.1766, 0.8035], ["O", 0.3955, 0.3944, 0.4549], ["O", 0.7586, 0.4274, 0.6811], ["O", 0.6525, 0.4764, 0.8269], ["La", 0.4544, 0.5325, 0.5314], ["O", 0.0676, 0.8894, 0.8785], ["O", 0.9373, 0.1489, 0.7596], ["O", 0.3533, 0.0664, 0.6157], ["Al", 0.4195, 0.8359, 0.5076], ["O", 0.6228, 0.1136, 0.4553], ["O", 0.8001, 0.9927, 0.8678], ["O", 0.3095, 0.6896, 0.5832], ["O", 0.0265, 0.4027, 0.7759], ["La", 0.955, 0.8404, 0.6099], ["O", 0.227, 0.4567, 0.942], ["O", 0.4434, 0.5758, 0.7994], ["Al", 0.3957, 0.5433, 0.9064], ["Al", 0.5296, 0.4381, 0.7973], ["Al", 0.1524, 0.618, 0.9288], ["Al", 0.5962, 0.8449, 0.5724], ["La", 0.4712, 0.0867, 0.8243], ["O", 0.7092, 0.7625, 0.8933], ["O", 0.9916, 0.5467, 0.6575], ["La", 0.613, 0.7027, 0.8154], ["O", 0.2771, 0.2367, 0.8834], ["O", 0.5367, 0.7616, 0.5311], ["O", 0.5598, 0.4414, 0.7443], ["La", 0.8682, 0.4379, 0.8246], ["O", 0.0448, 0.1251, 0.8634], ["O", 0.3086, 0.6557, 0.9273], ["O", 0.1421, 0.9934, 0.7534], ["Al", 0.4065, 0.0471, 0.5648], ["Al", 0.9243, 0.7444, 0.7776], ["Al", 0.0952, 0.3824, 0.9195], ["O", 0.4561, 0.3182, 0.8227], ["Al", 0.6387, 0.6621, 0.9276], ["Al", 0.9071, 0.4154, 0.6627], ["O", 0.0331, 0.0783, 0.4756]]}, "structure_after_r2scan": {"lattice_angstrom": [[11.361, 0.0, 0.0], [0.0, 11.361, 0.0], [0.0, 0.0, 32.61]], "sites_fractional": [["Ge", 0.9874, 0.9845, 0.4342], ["Ge", 0.2881, 0.2805, 0.4363], ["Ge", 0.0212, 0.5013, 0.422], ["Ge", 0.2284, 0.7028, 0.4412], ["Ge", 0.523, 0.0005, 0.4331], ["Ge", 0.7282, 0.2061, 0.4384], ["Ge", 0.4964, 0.4802, 0.4269], ["Ge", 0.8124, 0.752, 0.4396], ["Ge", 0.1476, 0.3677, 0.3872], ["Ge", 0.3837, 0.1221, 0.3946], ["Ge", 0.1343, 0.8677, 0.398], ["Ge", 0.3712, 0.6178, 0.3907], ["Ge", 0.6348, 0.358, 0.3914], ["Ge", 0.8743, 0.1165, 0.3908], ["Ge", 0.6405, 0.8557, 0.3971], ["Ge", 0.8874, 0.6254, 0.3851], ["Ge", 0.9998, 0.2486, 0.3489], ["Ge", 0.2519, 0.9995, 0.3511], ["Ge", 0.0106, 0.7589, 0.3471], ["Ge", 0.2537, 0.5014, 0.3444], ["Ge", 0.4995, 0.247, 0.3478], ["Ge", 0.7472, 0.9921, 0.3488], ["Ge", 0.5017, 0.7505, 0.3503], ["Ge", 0.7493, 0.497, 0.3481], ["Ge", 0.125, 0.125, 0.3048], ["Ge", 0.375, 0.375, 0.3048], ["Ge", 0.125, 0.625, 0.3048], ["Ge", 0.375, 0.875, 0.3048], ["Ge", 0.625, 0.125, 0.3048], ["Ge", 0.875, 0.375, 0.3048], ["Ge", 0.625, 0.625, 0.3048], ["Ge", 0.875, 0.875, 0.3048], ["Ge", 0.0, 0.0, 0.2613], ["Ge", 0.25, 0.25, 0.2613], ["Ge", 0.0, 0.5, 0.2613], ["Ge", 0.25, 0.75, 0.2613], ["Ge", 0.5, 0.0, 0.2613], ["Ge", 0.75, 0.25, 0.2613], ["Ge", 0.5, 0.5, 0.2613], ["Ge", 0.75, 0.75, 0.2613], ["Ge", 0.125, 0.375, 0.2177], ["Ge", 0.375, 0.125, 0.2177], ["Ge", 0.125, 0.875, 0.2177], ["Ge", 0.375, 0.625, 0.2177], ["Ge", 0.625, 0.375, 0.2177], ["Ge", 0.875, 0.125, 0.2177], ["Ge", 0.625, 0.875, 0.2177], ["Ge", 0.875, 0.625, 0.2177], ["Ge", 0.0, 0.25, 0.1742], ["Ge", 0.25, 0.0, 0.1742], ["Ge", 0.0, 0.75, 0.1742], ["Ge", 0.25, 0.5, 0.1742], ["Ge", 0.5, 0.25, 0.1742], ["Ge", 0.75, 0.0, 0.1742], ["Ge", 0.5, 0.75, 0.1742], ["Ge", 0.75, 0.5, 0.1742], ["Ge", 0.125, 0.125, 0.1306], ["Ge", 0.375, 0.375, 0.1306], ["Ge", 0.125, 0.625, 0.1306], ["Ge", 0.375, 0.875, 0.1306], ["Ge", 0.625, 0.125, 0.1306], ["Ge", 0.875, 0.375, 0.1306], ["Ge", 0.625, 0.625, 0.1306], ["Ge", 0.875, 0.875, 0.1306], ["Ge", 0.0008, 0.0044, 0.0864], ["Ge", 0.2459, 0.2498, 0.0867], ["Ge", 0.9961, 0.5067, 0.0867], ["Ge", 0.2397, 0.7536, 0.0864], ["Ge", 0.4968, 0.0076, 0.0871], ["Ge", 0.7471, 0.2531, 0.0881], ["Ge", 0.4952, 0.503, 0.0871], ["Ge", 0.7441, 0.7553, 0.0875], ["Ge", 0.1155, 0.3747, 0.0433], ["Ge", 0.3647, 0.1218, 0.042], ["Ge", 0.0994, 0.8619, 0.0419], ["Ge", 0.3567, 0.6191, 0.043], ["Ge", 0.5966, 0.3508, 0.0472], ["Ge", 0.8696, 0.1294, 0.0433], ["Ge", 0.6214, 0.8841, 0.0434], ["Ge", 0.8608, 0.6265, 0.0438], ["Ge", 0.9628, 0.2855, 0.9995], ["Ge", 0.2448, 0.9767, 0.0024], ["Ge", 0.9537, 0.7508, 0.9903], ["Ge", 0.2673, 0.4532, 0.9969], ["Ge", 0.4695, 0.2444, 0.9913], ["Ge", 0.7683, 0.9882, 0.9986], ["Ge", 0.4638, 0.7763, 0.0089], ["Ge", 0.7274, 0.4792, 0.0102], ["O", 0.4892, 0.7697, 0.7588], ["Al", 0.3937, 0.8784, 0.7387], ["Al", 0.6604, 0.3539, 0.7246], ["O", 0.3554, 0.8721, 0.9838], ["Al", 0.2493, 0.2649, 0.5344], ["Al", 0.5832, 0.096, 0.9356], ["Al", 0.1197, 0.7668, 0.8497], ["O", 0.6109, 0.2086, 0.715], ["O", 0.0496, 0.7741, 0.6831], ["O", 0.4428, 0.9277, 0.4704], ["O", 0.2707, 0.7334, 0.845], ["O", 0.3335, 0.9939, 0.8828], ["La", 0.3009, 0.8475, 0.6461], ["O", 0.3873, 0.6438, 0.6685], ["O", 0.3427, 0.1513, 0.5432], ["O", 0.1674, 0.9804, 0.6743], ["Al", 0.0022, 0.6274, 0.5064], ["O", 0.0709, 0.6463, 0.8793], ["La", 0.9795, 0.0303, 0.9228], ["O", 0.2105, 0.2067, 0.7195], ["O", 0.852, 0.3995, 0.9825], ["La", 0.9845, 0.9928, 0.8069], ["Al", 0.9192, 0.286, 0.7484], ["La", 0.8781, 0.7279, 0.8773], ["O", 0.8, 0.6572, 0.812], ["O", 0.7417, 0.0607, 0.952], ["Al", 0.2041, 0.7841, 0.56], ["Al", 0.1214, 0.2167, 0.8503], ["Al", 0.3499, 0.3319, 0.8657], ["La", 0.7246, 0.0579, 0.6007], ["O", 0.7782, 0.3418, 0.7595], ["O", 0.0979, 0.6092, 0.4591], ["O", 0.4209, 0.1369, 0.9493], ["O", 0.183, 0.575, 0.7861], ["O", 0.5337, 0.8685, 0.8488], ["O", 0.7818, 0.2573, 0.4858], ["Al", 0.1288, 0.8785, 0.7123], ["O", 0.6764, 0.998, 0.6674], ["O", 0.9271, 0.015, 0.6109], ["O", 0.2647, 0.8011, 0.7231], ["O", 0.8708, 0.3547, 0.6122], ["O", 0.1923, 0.0405, 0.954], ["Al", 0.2133, 0.097, 0.7565], ["La", 0.6374, 0.7996, 0.6705], ["O", 0.604, 0.239, 0.9629], ["O", 0.9657, 0.4943, 0.5307], ["O", 0.6445, 0.0807, 0.8044], ["O", 0.5274, 0.7218, 0.9645], ["O", 0.1677, 0.4607, 0.7151], ["Al", 0.9491, 0.6568, 0.689], ["O", 0.0751, 0.7222, 0.5391], ["O", 0.8868, 0.8949, 0.9783], ["O", 0.5723, 0.5465, 0.4675], ["La", 0.4784, 0.1206, 0.6701], ["La", 0.0797, 0.4332, 0.5912], ["Al", 0.4161, 0.6358, 0.6166], ["O", 0.4101, 0.3915, 0.9921], ["La", 0.758, 0.4724, 0.4937], ["La", 0.6529, 0.3909, 0.6096], ["O", 0.5401, 0.9768, 0.5665], ["O", 0.8223, 0.7257, 0.6694], ["O", 0.5572, 0.9438, 0.9277], ["O", 0.0682, 0.3503, 0.8697], ["La", 0.1246, 0.0966, 0.6178], ["Al", 0.8686, 0.5195, 0.9422], ["Al", 0.2791, 0.5852, 0.8269], ["O", 0.631, 0.4312, 0.5414], ["La", 0.6392, 0.3615, 0.8985], ["O", 0.204, 0.2629, 0.4809], ["O", 0.4879, 0.514, 0.5998], ["O", 0.8375, 0.8676, 0.7622], ["O", 0.4392, 0.3723, 0.9067], ["Al", 0.7139, 0.1166, 0.851], ["O", 0.0856, 0.7432, 0.9617], ["O", 0.4972, 0.596, 0.8983], ["O", 0.3542, 0.0165, 0.7622], ["O", 0.8185, 0.5072, 0.8919], ["O", 0.2859, 0.4753, 0.8645], ["O", 0.6869, 0.5256, 0.9577], ["O", 0.3086, 0.7119, 0.4877], ["La", 0.7324, 0.0538, 0.7406], ["O", 0.866, 0.6739, 0.9506], ["O", 0.3195, 0.8883, 0.5441], ["O", 0.5913, 0.2036, 0.6197], ["O", 0.9602, 0.619, 0.743], ["O", 0.459, 0.9222, 0.6919], ["O", 0.0205, 0.2517, 0.9499], ["O", 0.7805, 0.2537, 0.8569], ["Al", 0.1349, 0.3187, 0.6941], ["O", 0.7247, 0.8441, 0.5931], ["Al", 0.6433, 0.8967, 0.8867], ["O", 0.139, 0.8746, 0.5978], ["O", 0.9702, 0.3117, 0.698], ["O", 0.014, 0.774, 0.8098], ["Al", 0.0762, 0.5081, 0.756], ["O", 0.8584, 0.6676, 0.4845], ["O", 0.0263, 0.5028, 0.9416], ["O", 0.2744, 0.4109, 0.5485], ["O", 0.1478, 0.3006, 0.641], ["O", 0.1039, 0.2438, 0.5566], ["O", 0.5061, 0.7665, 0.6148], ["O", 0.8789, 0.885, 0.4534], ["Al", 0.2988, 0.1003, 0.9188], ["La", 0.3434, 0.5863, 0.7308], ["La", 0.9925, 0.2487, 0.4964], ["O", 0.9338, 0.4089, 0.4516], ["O", 0.5892, 0.1432, 0.8833], ["La", 0.3871, 0.8124, 0.9078], ["O", 0.1754, 0.1511, 0.8057], ["O", 0.3917, 0.3886, 0.4552], ["O", 0.7344, 0.4142, 0.6806], ["O", 0.6273, 0.46, 0.8298], ["La", 0.4402, 0.518, 0.5298], ["O", 0.0466, 0.882, 0.8777], ["O", 0.9065, 0.1377, 0.7615], ["O", 0.344, 0.0357, 0.6172], ["Al", 0.4106, 0.8212, 0.506], ["O", 0.6185, 0.1069, 0.456], ["O", 0.7725, 0.9742, 0.8694], ["O", 0.2901, 0.6768, 0.5875], ["O", 0.0041, 0.3865, 0.7776], ["La", 0.9414, 0.8216, 0.6116], ["O", 0.2305, 0.415, 0.9441], ["O", 0.4177, 0.554, 0.8026], ["Al", 0.3647, 0.5126, 0.9115], ["Al", 0.5072, 0.4198, 0.7989], ["Al", 0.1234, 0.6258, 0.9294], ["Al", 0.5812, 0.827, 0.5717], ["La", 0.4442, 0.0663, 0.8263], ["O", 0.68, 0.7459, 0.8964], ["O", 0.9706, 0.5322, 0.6579], ["La", 0.5827, 0.6874, 0.8165], ["O", 0.2561, 0.2161, 0.8834], ["O", 0.5241, 0.7441, 0.5305], ["O", 0.5379, 0.4312, 0.746], ["La", 0.8441, 0.4268, 0.8251], ["O", 0.0121, 0.1179, 0.8647], ["O", 0.2792, 0.632, 0.9308], ["O", 0.1141, 0.9734, 0.7541], ["Al", 0.391, 0.024, 0.5653], ["Al", 0.897, 0.7308, 0.7773], ["Al", 0.0903, 0.3712, 0.9217], ["O", 0.4306, 0.2984, 0.8217], ["Al", 0.6123, 0.6443, 0.9307], ["Al", 0.8838, 0.4024, 0.6632], ["O", 0.0277, 0.0644, 0.4767]]}, "definitions": "The barrier for holes is the channel's valence edge less the insulator's, and that for electrons is the insulator's conduction edge less the channel's. By our own rule, the glass's valence edge passes over one filled level for every 20 anions, which in oxides usually puts it 0.2 to 0.7 eV under the highest, and with nitrogen can put it further. Its conduction edge passes over up to as many empty levels that are spread over fewer than ten atoms.", "run_times": ["r²SCAN and HSE06 on the channel's crystal in our DFT code (8 atoms): 44 s on 16 vCPUs (Intel Xeon).", "melt, quench and vibrations of the glass with PET-MAD, 6 runs (105 atoms): 1,071 to 1,302 s each on 4 vCPUs (Intel Xeon).", "r²SCAN relaxation of the glass in our DFT code, 6 runs (105 atoms): 210 to 512 s each on 16 vCPUs (AMD EPYC, Intel Xeon).", "levels of the glass in our DFT code, once with HSE06 and twice with dielectric-dependent PBE0, 6 runs (105 atoms): 208 to 375 s each on 16 vCPUs (AMD EPYC).", "melt and quench of the insulator on the channel with PET-MAD, 10 runs (234 atoms): 540 to 1,169 s each on 16 vCPUs (AMD EPYC, Intel Xeon).", "r²SCAN relaxation of the stack in our DFT code, 10 runs (234 atoms): 263 to 617 s each on 16 vCPUs (AMD EPYC, Intel Xeon)."]}